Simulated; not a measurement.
{"material": "amorphous Ta₀.₆La₀.₄O₂.₁ on Si", "family": "amorphous insulators on silicon, germanium and other cubic channels", "design": {"channel": "Si", "host": "Ta", "guest": "La", "share": 0.4, "nitrogen": 0}, "what": "one periodic stack of amorphous Ta₀.₆La₀.₄O₂.₁ and Si(001), with two interfaces", "formula": "La14Ta20O87Si88", "method": "A stack is periodic, with two abrupt interfaces on Si(001), and has no native oxide, interlayer, hydrogen or fixed charge. The insulator has just enough extra anions to take the electrons of the faces' cut bonds. The insulator was melted and quenched between the faces by the learned potential PET-MAD, with every mass set to 25 u, under restraints that keep the channel whole, its back bonds free of anions, the anions apart and the film unpolarised. Then r²SCAN relaxed it for up to about eight steps at one k-point, with the channel's inner planes held, and lined up the two sides by the potentials at their atoms. The insulator's edges are medians over 6 cells of the glass alone, which PET-MAD quenched and r²SCAN relaxed. They are from PBE0 with 1/ε∞ of exact exchange, in one snapshot of PET-MAD's zero-point and 300 K vibrations. The channel's edges are HSE06's at r²SCAN's lattice, with the valence edge raised as spin–orbit coupling raises r²SCAN's. The code is our DFT code, but for the channel's lattice and spin–orbit shift and the glass's ε∞, which are VASP's.", "check_against_measurements": {"summary": "This method failed its check, against internal photoemission from one group on 12 channels and photoemission from seven groups on silicon. Between channels, a change in the insulator's conduction edge over the channel's valence edge was 0.68 eV off (root mean square), where 0.5 was allowed and predicting no change gives 0.70. A change of insulator was 0.69 eV off for electrons, against 0.64, and 0.87 for holes, against 0.92. Without silica, both were about twice as far off as predicting no change. Against internal photoemission, the conduction edges of insulators other than silica lay 0.5 eV too low on silicon, on average, and 0.5 eV too high on germanium. Barriers for holes were 0.7 eV too high on average, and Al₂O₃'s and HfO₂'s on silicon 0.9 to 2.3 eV too high. Nine of the alloy channels weren't compared, SiGe among them. The channel's gap, which the barrier for electrons subtracts, is unchecked, as are the density, the permittivity and the bonds.", "properties": {}}, "caveats": ["The potential feels no long-range field, and it sets where the ions near the interface end up, and so the interface's dipole. Melting eight pairs again in r²SCAN moved their mean barriers by up to 0.7 eV, and the standard errors leave that out.", "A stack has a gap if r²SCAN gives it over 0.3 eV at its one k-point. The others are averaged in, and the mean is unsound if they are the majority.", "By our own rule, a cell is partly crystallised if its cations' strongest Bragg peak is over half a perfect crystal's. Glassy ones have 0.15 to 0.4 of it, and some lie between.", "The hybrid's gaps of these glasses can miss those of real films by about 2 eV either way. Silica's is 9.9 eV against a measured 8.9 (Afanas'ev and Stesmans, 2000)."], "against_photoemission": "This very pair wasn't compared. In the check's Ta₂O₅ on Si, the barrier for holes is 0.53 eV above one group's measured value. This design may miss by another amount.", "this_stack": {"electron_barrier_ev": 1.57, "hole_barrier_ev": 3.178, "r2scan_gap_at_one_k_point_ev": 1.205}, "mean_of_all_stacks": {"electron_barrier_ev": 1.12, "hole_barrier_ev": 3.628, "percent_with_a_gap": 90.0}, "partly_crystallised": false, "strongest_bragg_peak_of_the_cations": 0.291, "mean_atom_of_the_channel_faces": {"bonds_to_insulator_anions": 2.0, "bonds_to_insulator_cations": 0.062, "bonds_along_the_face": 0.0, "share_with_under_four_bonds": 0.0}, "largest_force_left_ev_angstrom": 0.079, "quench_ps": 14.1, "structure_from_learned_potential": {"lattice_angstrom": [[10.88, 0.0, 0.0], [0.0, 10.88, 0.0], [0.0, 0.0, 32.483]], "sites_fractional": [["Si", 0.0172, 0.0318, 0.4189], ["Si", 0.2255, 0.2325, 0.4191], ["Si", 0.998, 0.5015, 0.4078], ["Si", 0.187, 0.7143, 0.4334], ["Si", 0.4993, 0.0034, 0.4169], ["Si", 0.7887, 0.3063, 0.4232], ["Si", 0.5164, 0.5357, 0.417], ["Si", 0.732, 0.7252, 0.4131], ["Si", 0.1302, 0.3722, 0.3735], ["Si", 0.3713, 0.1279, 0.3776], ["Si", 0.119, 0.871, 0.3831], ["Si", 0.358, 0.6383, 0.3829], ["Si", 0.6271, 0.3834, 0.3795], ["Si", 0.8723, 0.1412, 0.3801], ["Si", 0.6254, 0.8786, 0.3758], ["Si", 0.8711, 0.6267, 0.37], ["Si", 0.9996, 0.2494, 0.334], ["Si", 0.2475, 0.9946, 0.3374], ["Si", 0.0024, 0.7567, 0.3346], ["Si", 0.2558, 0.5046, 0.3357], ["Si", 0.502, 0.2528, 0.3369], ["Si", 0.7539, 0.0061, 0.3365], ["Si", 0.4935, 0.7507, 0.3367], ["Si", 0.7453, 0.497, 0.3327], ["Si", 0.125, 0.125, 0.2931], ["Si", 0.375, 0.375, 0.2931], ["Si", 0.125, 0.625, 0.2931], ["Si", 0.375, 0.875, 0.2931], ["Si", 0.625, 0.125, 0.2931], ["Si", 0.875, 0.375, 0.2931], ["Si", 0.625, 0.625, 0.2931], ["Si", 0.875, 0.875, 0.2931], ["Si", 0.0, 0.0, 0.2512], ["Si", 0.25, 0.25, 0.2512], ["Si", 0.0, 0.5, 0.2512], ["Si", 0.25, 0.75, 0.2512], ["Si", 0.5, 0.0, 0.2512], ["Si", 0.75, 0.25, 0.2512], ["Si", 0.5, 0.5, 0.2512], ["Si", 0.75, 0.75, 0.2512], ["Si", 0.125, 0.375, 0.2093], ["Si", 0.375, 0.125, 0.2093], ["Si", 0.125, 0.875, 0.2093], ["Si", 0.375, 0.625, 0.2093], ["Si", 0.625, 0.375, 0.2093], ["Si", 0.875, 0.125, 0.2093], ["Si", 0.625, 0.875, 0.2093], ["Si", 0.875, 0.625, 0.2093], ["Si", 0.0, 0.25, 0.1675], ["Si", 0.25, 0.0, 0.1675], ["Si", 0.0, 0.75, 0.1675], ["Si", 0.25, 0.5, 0.1675], ["Si", 0.5, 0.25, 0.1675], ["Si", 0.75, 0.0, 0.1675], ["Si", 0.5, 0.75, 0.1675], ["Si", 0.75, 0.5, 0.1675], ["Si", 0.125, 0.125, 0.1256], ["Si", 0.375, 0.375, 0.1256], ["Si", 0.125, 0.625, 0.1256], ["Si", 0.375, 0.875, 0.1256], ["Si", 0.625, 0.125, 0.1256], ["Si", 0.875, 0.375, 0.1256], ["Si", 0.625, 0.625, 0.1256], ["Si", 0.875, 0.875, 0.1256], ["Si", 0.0011, 0.9995, 0.0821], ["Si", 0.2536, 0.2437, 0.0842], ["Si", 0.002, 0.4983, 0.0837], ["Si", 0.2501, 0.7476, 0.083], ["Si", 0.5058, 0.9983, 0.0831], ["Si", 0.7502, 0.2444, 0.0832], ["Si", 0.5015, 0.5012, 0.0829], ["Si", 0.7499, 0.7461, 0.0845], ["Si", 0.1211, 0.3615, 0.0437], ["Si", 0.3816, 0.1229, 0.0408], ["Si", 0.1259, 0.87, 0.0401], ["Si", 0.3766, 0.6258, 0.04], ["Si", 0.6293, 0.3741, 0.0421], ["Si", 0.868, 0.1163, 0.0392], ["Si", 0.6284, 0.8675, 0.0418], ["Si", 0.8723, 0.6212, 0.0426], ["Si", 0.973, 0.2598, 0.9989], ["Si", 0.2735, 0.9781, 0.0002], ["Si", 0.9807, 0.7556, 0.0], ["Si", 0.2649, 0.4726, 0.0054], ["Si", 0.4874, 0.2733, 0.0002], ["Si", 0.7726, 0.9611, 0.9969], ["Si", 0.483, 0.7709, 0.998], ["Si", 0.7737, 0.4745, 0.0003], ["O", 0.956, 0.9849, 0.4635], ["O", 0.3562, 0.932, 0.7129], ["O", 0.7061, 0.9248, 0.8358], ["O", 0.884, 0.2748, 0.7172], ["O", 0.7164, 0.5177, 0.9568], ["O", 0.7951, 0.6563, 0.6194], ["La", 0.2077, 0.9413, 0.6522], ["O", 0.5727, 0.0148, 0.7718], ["O", 0.9076, 0.5333, 0.8968], ["O", 0.7045, 0.9893, 0.9544], ["La", 0.6769, 0.6734, 0.6883], ["O", 0.1387, 0.8054, 0.7242], ["Ta", 0.8497, 0.4543, 0.7389], ["O", 0.5054, 0.7584, 0.7336], ["O", 0.9018, 0.1038, 0.6435], ["Ta", 0.7167, 0.5105, 0.8967], ["La", 0.5238, 0.4866, 0.813], ["O", 0.5785, 0.0708, 0.4536], ["La", 0.0823, 0.9556, 0.9073], ["Ta", 0.9978, 0.2032, 0.6822], ["Ta", 0.3851, 0.6016, 0.6384], ["O", 0.6557, 0.9027, 0.5932], ["O", 0.2237, 0.8757, 0.8624], ["O", 0.1978, 0.7548, 0.4804], ["O", 0.5367, 0.2377, 0.9541], ["O", 0.9005, 0.408, 0.4313], ["O", 0.2752, 0.2933, 0.4625], ["O", 0.082, 0.0733, 0.7075], ["O", 0.7891, 0.1336, 0.8108], ["Ta", 0.2435, 0.3175, 0.6603], ["O", 0.0301, 0.5729, 0.5983], ["O", 0.6737, 0.2401, 0.6242], ["O", 0.4598, 0.34, 0.5336], ["O", 0.9226, 0.8255, 0.78], ["O", 0.1234, 0.3371, 0.7009], ["O", 0.7368, 0.3095, 0.8978], ["Ta", 0.8843, 0.9533, 0.8286], ["La", 0.5938, 0.3144, 0.6868], ["La", 0.9656, 0.247, 0.8481], ["O", 0.4878, 0.8061, 0.5329], ["O", 0.0251, 0.2026, 0.9569], ["O", 0.8212, 0.1441, 0.5578], ["La", 0.8925, 0.6369, 0.8273], ["O", 0.2243, 0.0358, 0.9574], ["O", 0.1174, 0.6336, 0.8073], ["O", 0.7055, 0.6783, 0.8858], ["O", 0.1638, 0.1518, 0.8755], ["O", 0.0206, 0.5651, 0.7252], ["Ta", 0.5181, 0.9402, 0.4977], ["Ta", 0.5342, 0.9622, 0.7172], ["O", 0.5484, 0.4444, 0.8883], ["La", 0.8688, 0.866, 0.6148], ["O", 0.0116, 0.0458, 0.8042], ["Ta", 0.8517, 0.883, 0.4941], ["O", 0.6812, 0.4219, 0.7464], ["O", 0.124, 0.1293, 0.4331], ["La", 0.6361, 0.2125, 0.5215], ["O", 0.5323, 0.7147, 0.6336], ["La", 0.1527, 0.6967, 0.5518], ["O", 0.2814, 0.4582, 0.628], ["O", 0.8971, 0.7819, 0.6858], ["Ta", 0.3519, 0.4096, 0.4979], ["O", 0.4681, 0.0646, 0.529], ["O", 0.5717, 0.2586, 0.8292], ["La", 0.6205, 0.8658, 0.9061], ["Ta", 0.5028, 0.8351, 0.5924], ["Ta", 0.288, 0.2279, 0.8367], ["O", 0.6251, 0.6333, 0.4308], ["Ta", 0.6287, 0.093, 0.8204], ["O", 0.3715, 0.3702, 0.9899], ["O", 0.9476, 0.8255, 0.8614], ["O", 0.3001, 0.7018, 0.675], ["O", 0.8897, 0.8681, 0.9835], ["O", 0.3774, 0.2896, 0.6906], ["O", 0.3766, 0.8749, 0.9881], ["O", 0.8146, 0.4027, 0.5821], ["O", 0.3475, 0.6848, 0.5885], ["O", 0.1036, 0.3909, 0.8935], ["O", 0.8089, 0.7643, 0.4558], ["La", 0.2232, 0.2553, 0.938], ["O", 0.5809, 0.0845, 0.8791], ["O", 0.177, 0.1739, 0.6393], ["O", 0.1574, 0.6479, 0.8869], ["O", 0.8862, 0.3797, 0.9878], ["O", 0.7329, 0.4932, 0.8371], ["O", 0.8219, 0.4885, 0.678], ["O", 0.9651, 0.3287, 0.6358], ["O", 0.3403, 0.3807, 0.8125], ["O", 0.6985, 0.9476, 0.5078], ["O", 0.2434, 0.5083, 0.524], ["O", 0.2886, 0.8145, 0.7862], ["O", 0.3955, 0.6493, 0.8418], ["O", 0.9262, 0.8144, 0.5384], ["Ta", 0.8305, 0.2322, 0.6055], ["Ta", 0.5712, 0.2618, 0.8959], ["O", 0.3836, 0.2586, 0.8871], ["O", 0.4234, 0.9063, 0.4488], ["O", 0.5416, 0.7368, 0.9547], ["O", 0.6585, 0.887, 0.6881], ["O", 0.0883, 0.596, 0.4339], ["Ta", 0.2446, 0.7225, 0.8375], ["La", 0.1858, 0.0102, 0.7699], ["La", 0.1659, 0.4482, 0.7696], ["O", 0.545, 0.1122, 0.694], ["O", 0.0831, 0.8513, 0.6075], ["O", 0.8147, 0.6283, 0.7519], ["O", 0.1425, 0.2534, 0.8027], ["O", 0.3358, 0.5779, 0.7508], ["O", 0.9392, 0.4224, 0.7882], ["Ta", 0.3345, 0.7397, 0.7347], ["O", 0.7373, 0.2745, 0.4678], ["O", 0.9137, 0.0539, 0.8767], ["O", 0.3915, 0.9412, 0.6147], ["O", 0.1923, 0.4909, 0.9614], ["Ta", 0.9797, 0.7346, 0.7319], ["Ta", 0.8888, 0.5118, 0.6203], ["Ta", 0.071, 0.5444, 0.9196], ["O", 0.0272, 0.6811, 0.9594], ["O", 0.4563, 0.4918, 0.4612], ["O", 0.3538, 0.1009, 0.808], ["O", 0.5106, 0.509, 0.6655]]}, "structure_after_r2scan": {"lattice_angstrom": [[10.88, 0.0, 0.0], [0.0, 10.88, 0.0], [0.0, 0.0, 32.483]], "sites_fractional": [["Si", 0.0199, 0.0322, 0.4169], ["Si", 0.2244, 0.2334, 0.4176], ["Si", 0.9952, 0.4995, 0.4082], ["Si", 0.1878, 0.7112, 0.4312], ["Si", 0.4929, 0.9957, 0.417], ["Si", 0.787, 0.3042, 0.4228], ["Si", 0.5183, 0.5342, 0.4169], ["Si", 0.7341, 0.7221, 0.412], ["Si", 0.1283, 0.3729, 0.3731], ["Si", 0.3697, 0.1252, 0.3776], ["Si", 0.1184, 0.8688, 0.3824], ["Si", 0.3579, 0.6347, 0.3833], ["Si", 0.6271, 0.3824, 0.3795], ["Si", 0.8728, 0.142, 0.3799], ["Si", 0.6291, 0.8811, 0.3764], ["Si", 0.871, 0.6239, 0.369], ["Si", 0.9996, 0.2494, 0.3336], ["Si", 0.2463, 0.9933, 0.3367], ["Si", 0.0016, 0.7555, 0.334], ["Si", 0.2554, 0.5039, 0.3354], ["Si", 0.502, 0.2511, 0.337], ["Si", 0.7554, 0.007, 0.336], ["Si", 0.4944, 0.7508, 0.3372], ["Si", 0.744, 0.4954, 0.3322], ["Si", 0.125, 0.125, 0.2931], ["Si", 0.375, 0.375, 0.2931], ["Si", 0.125, 0.625, 0.2931], ["Si", 0.375, 0.875, 0.2931], ["Si", 0.625, 0.125, 0.2931], ["Si", 0.875, 0.375, 0.2931], ["Si", 0.625, 0.625, 0.2931], ["Si", 0.875, 0.875, 0.2931], ["Si", 0.0, 0.0, 0.2512], ["Si", 0.25, 0.25, 0.2512], ["Si", 0.0, 0.5, 0.2512], ["Si", 0.25, 0.75, 0.2512], ["Si", 0.5, 0.0, 0.2512], ["Si", 0.75, 0.25, 0.2512], ["Si", 0.5, 0.5, 0.2512], ["Si", 0.75, 0.75, 0.2512], ["Si", 0.125, 0.375, 0.2093], ["Si", 0.375, 0.125, 0.2093], ["Si", 0.125, 0.875, 0.2093], ["Si", 0.375, 0.625, 0.2093], ["Si", 0.625, 0.375, 0.2093], ["Si", 0.875, 0.125, 0.2093], ["Si", 0.625, 0.875, 0.2093], ["Si", 0.875, 0.625, 0.2093], ["Si", 0.0, 0.25, 0.1675], ["Si", 0.25, 0.0, 0.1675], ["Si", 0.0, 0.75, 0.1675], ["Si", 0.25, 0.5, 0.1675], ["Si", 0.5, 0.25, 0.1675], ["Si", 0.75, 0.0, 0.1675], ["Si", 0.5, 0.75, 0.1675], ["Si", 0.75, 0.5, 0.1675], ["Si", 0.125, 0.125, 0.1256], ["Si", 0.375, 0.375, 0.1256], ["Si", 0.125, 0.625, 0.1256], ["Si", 0.375, 0.875, 0.1256], ["Si", 0.625, 0.125, 0.1256], ["Si", 0.875, 0.375, 0.1256], ["Si", 0.625, 0.625, 0.1256], ["Si", 0.875, 0.875, 0.1256], ["Si", 0.0025, 0.9989, 0.0825], ["Si", 0.2527, 0.2456, 0.0842], ["Si", 0.0012, 0.499, 0.0837], ["Si", 0.2504, 0.7484, 0.083], ["Si", 0.5051, 0.9996, 0.0835], ["Si", 0.7506, 0.2455, 0.0835], ["Si", 0.5017, 0.5013, 0.0829], ["Si", 0.7501, 0.7465, 0.0845], ["Si", 0.1227, 0.3656, 0.0434], ["Si", 0.3818, 0.1259, 0.0411], ["Si", 0.1256, 0.8708, 0.0397], ["Si", 0.3804, 0.6297, 0.04], ["Si", 0.6304, 0.3753, 0.0418], ["Si", 0.8736, 0.1208, 0.0404], ["Si", 0.6296, 0.8712, 0.0427], ["Si", 0.873, 0.6223, 0.0421], ["Si", 0.9772, 0.2631, 0.9988], ["Si", 0.275, 0.98, 0.0013], ["Si", 0.9782, 0.7589, 0.9992], ["Si", 0.2654, 0.4802, 0.0061], ["Si", 0.4856, 0.2772, 0.0002], ["Si", 0.7741, 0.9698, 0.9998], ["Si", 0.4869, 0.776, 0.9983], ["Si", 0.7752, 0.4755, 0.0001], ["O", 0.9617, 0.9818, 0.4613], ["O", 0.3516, 0.9564, 0.7118], ["O", 0.7163, 0.9305, 0.8364], ["O", 0.9058, 0.3075, 0.7141], ["O", 0.7173, 0.5193, 0.9566], ["O", 0.7935, 0.6856, 0.6177], ["La", 0.224, 0.9752, 0.646], ["O", 0.5626, 0.0141, 0.7765], ["O", 0.909, 0.5207, 0.8943], ["O", 0.7066, 0.0082, 0.958], ["La", 0.673, 0.7051, 0.6853], ["O", 0.1393, 0.8122, 0.721], ["Ta", 0.8465, 0.4751, 0.7362], ["O", 0.5012, 0.7767, 0.7325], ["O", 0.9062, 0.1351, 0.6391], ["Ta", 0.7165, 0.5161, 0.8964], ["La", 0.522, 0.4813, 0.8108], ["O", 0.5544, 0.0665, 0.4569], ["La", 0.0893, 0.959, 0.9073], ["Ta", 0.0101, 0.2305, 0.676], ["Ta", 0.3925, 0.6393, 0.6321], ["O", 0.6697, 0.9377, 0.5895], ["O", 0.2336, 0.8683, 0.8655], ["O", 0.2005, 0.7528, 0.4784], ["O", 0.5241, 0.2429, 0.9524], ["O", 0.8977, 0.4071, 0.4323], ["O", 0.2721, 0.298, 0.4605], ["O", 0.0896, 0.0964, 0.7008], ["O", 0.7959, 0.1385, 0.8109], ["Ta", 0.2451, 0.349, 0.6469], ["O", 0.0283, 0.6009, 0.5983], ["O", 0.6782, 0.2585, 0.6208], ["O", 0.4574, 0.3147, 0.5301], ["O", 0.9347, 0.8529, 0.7767], ["O", 0.147, 0.3589, 0.694], ["O", 0.7347, 0.315, 0.8967], ["Ta", 0.8946, 0.9673, 0.8283], ["La", 0.5942, 0.343, 0.6806], ["La", 0.9577, 0.26, 0.8617], ["O", 0.5379, 0.7763, 0.5312], ["O", 0.0284, 0.2073, 0.9563], ["O", 0.8252, 0.1733, 0.5532], ["La", 0.8896, 0.6482, 0.8263], ["O", 0.2268, 0.0387, 0.9583], ["O", 0.1101, 0.6481, 0.8025], ["O", 0.7237, 0.6861, 0.8882], ["O", 0.1628, 0.155, 0.8784], ["O", 0.0121, 0.5771, 0.7198], ["Ta", 0.5314, 0.904, 0.4938], ["Ta", 0.5265, 0.9895, 0.7194], ["O", 0.5487, 0.4507, 0.8884], ["La", 0.8838, 0.8868, 0.6123], ["O", 0.0247, 0.0654, 0.8095], ["Ta", 0.8611, 0.8756, 0.4906], ["O", 0.6775, 0.4395, 0.7433], ["O", 0.1254, 0.129, 0.4323], ["La", 0.6307, 0.1857, 0.5184], ["O", 0.5402, 0.7476, 0.6266], ["La", 0.1587, 0.7018, 0.5493], ["O", 0.2838, 0.5007, 0.6197], ["O", 0.8958, 0.8058, 0.6841], ["Ta", 0.3567, 0.4049, 0.497], ["O", 0.4718, 0.004, 0.5341], ["O", 0.5751, 0.2602, 0.8295], ["La", 0.6428, 0.8763, 0.9093], ["Ta", 0.5159, 0.8744, 0.5861], ["Ta", 0.2695, 0.2384, 0.8349], ["O", 0.6249, 0.6346, 0.4302], ["Ta", 0.6365, 0.0938, 0.8215], ["O", 0.3714, 0.3769, 0.9908], ["O", 0.9593, 0.8339, 0.8586], ["O", 0.3082, 0.7326, 0.6702], ["O", 0.8844, 0.871, 0.9843], ["O", 0.3883, 0.2967, 0.6657], ["O", 0.3778, 0.8772, 0.9891], ["O", 0.8118, 0.4339, 0.5797], ["O", 0.347, 0.7322, 0.5838], ["O", 0.1103, 0.3901, 0.8984], ["O", 0.817, 0.7517, 0.4545], ["La", 0.2337, 0.2559, 0.9392], ["O", 0.5855, 0.0884, 0.88], ["O", 0.1636, 0.2071, 0.6292], ["O", 0.1502, 0.6405, 0.8822], ["O", 0.8872, 0.3807, 0.9873], ["O", 0.7246, 0.508, 0.8361], ["O", 0.8078, 0.5103, 0.6745], ["O", 0.9662, 0.361, 0.6323], ["O", 0.3384, 0.3768, 0.805], ["O", 0.7087, 0.9474, 0.5008], ["O", 0.2574, 0.5082, 0.5252], ["O", 0.2858, 0.8222, 0.7845], ["O", 0.3873, 0.6421, 0.837], ["O", 0.934, 0.819, 0.5369], ["Ta", 0.8333, 0.262, 0.6006], ["Ta", 0.5661, 0.2666, 0.8944], ["O", 0.3815, 0.2663, 0.8827], ["O", 0.4321, 0.879, 0.4454], ["O", 0.5479, 0.7476, 0.9547], ["O", 0.6481, 0.9187, 0.6883], ["O", 0.0852, 0.5955, 0.4338], ["Ta", 0.2422, 0.7255, 0.8346], ["La", 0.1662, 0.0051, 0.764], ["La", 0.1559, 0.46, 0.7669], ["O", 0.5471, 0.1502, 0.7063], ["O", 0.0908, 0.8813, 0.6055], ["O", 0.8146, 0.6532, 0.7498], ["O", 0.1173, 0.2978, 0.8131], ["O", 0.3246, 0.5896, 0.7442], ["O", 0.9283, 0.4523, 0.7863], ["Ta", 0.3319, 0.7528, 0.7316], ["O", 0.7323, 0.2655, 0.4666], ["O", 0.9121, 0.0552, 0.8802], ["O", 0.4119, 0.976, 0.6155], ["O", 0.1945, 0.5059, 0.9623], ["Ta", 0.9768, 0.7484, 0.7294], ["Ta", 0.8844, 0.5391, 0.6188], ["Ta", 0.0709, 0.5473, 0.9195], ["O", 0.0214, 0.6893, 0.9569], ["O", 0.4651, 0.4877, 0.4617], ["O", 0.314, 0.1114, 0.8022], ["O", 0.511, 0.5439, 0.6622]]}, "definitions": "The barrier for holes is the channel's valence edge less the insulator's, and that for electrons is the insulator's conduction edge less the channel's. By our own rule, the glass's valence edge passes over one filled level for every 20 anions, which in oxides usually puts it 0.2 to 0.7 eV under the highest, and with nitrogen can put it further. Its conduction edge passes over up to as many empty levels that are spread over fewer than ten atoms.", "run_times": ["r²SCAN and HSE06 on the channel's crystal in our DFT code (8 atoms): 26 s on 16 vCPUs (Intel Xeon).", "melt, quench and vibrations of the glass with PET-MAD, 6 runs (93 atoms): 1,301 to 1,402 s each on 4 vCPUs (AMD EPYC).", "r²SCAN relaxation of the glass in our DFT code, 6 runs (93 atoms): 274 to 782 s each on 16 vCPUs (AMD EPYC, Intel Xeon).", "levels of the glass in our DFT code, once with HSE06 and twice with dielectric-dependent PBE0, 6 runs (93 atoms): 253 to 1,895 s each on 16 vCPUs (AMD EPYC, Intel Xeon).", "melt and quench of the insulator on the channel with PET-MAD, 10 runs (209 atoms): 446 to 1,319 s each on 16 vCPUs (AMD EPYC, Intel Xeon).", "r²SCAN relaxation of the stack in our DFT code, 10 runs (209 atoms): 156 to 554 s each on 16 vCPUs (AMD EPYC, Intel Xeon)."]}